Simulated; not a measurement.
{"formula": "Eu3P6O6N8", "space_group": "P-3", "property": "magnetic ordering temperature, exchange couplings and magnons", "method": {"name": "r²SCAN+U (U = 5.4 eV on Eu) linear response, with a classical Monte Carlo", "program": "The DFT code and UppASD 6.0.2", "known_error": "It gave 0.5 to 2.9 times the measured one, and came within a quarter for none."}, "notes": ["These values belong to the calculated collinear order, which may well not be the real one, and another order would have others.", "The spins are turned slightly, with all the electrons free to relax, and the energy is mapped on E = −Σ J e·e over pairs of unit vectors, so a positive J favours parallel spins.", "The Curie–Weiss temperature is much rougher than an ordering temperature, and can have the wrong sign where couplings compete.", "A coupling's neighbours are the number of such pairs that an atom of its first site has, on average.", "With the same couplings, quantum spins S would have mean-field and Curie–Weiss temperatures (S + 1)/S times as large as these classical ones.", "The model leaves out the spins' dipolar energy, which matters where they order at a few kelvin.", "With a U the couplings and magnons may still be too strong. Classical spins order too low, which can hide that in the temperature.", "An element's sites are numbered as they come in the structure.", "The remaining notes are on the crystal's structure and ground state.", "r²SCAN can make the volume of a compound of divalent Eu 5% too small.", "r²SCAN puts europium's filled 4f states too high, so the real gap may be much wider than r²SCAN's.", "r²SCAN can choose the wrong magnetic order, or give one to a crystal that really has none."], "caution": "Some of these results are doubtful; see the notes after them.", "structure": {"cell": {"a": 7.305, "c": 6.001}, "sites": [["Eu", "1a", 0, 0, 0], ["Eu", "2d", "1/3", "2/3", 0.1184], ["P", "6g", 0.1762, 0.3982, 0.6107], ["O", "6g", 0.0737, 0.3649, 0.84], ["N", "2d", "1/3", "2/3", 0.5792], ["N", "6g", 0.028, 0.3302, 0.3929]], "relaxed_in": "r²SCAN", "starting_structure": "a guess, made by putting other elements into another crystal's structure, and relaxing or resizing it with learned potentials"}, "values": {"curie_temperature_K": 0.45, "mean_field_temperature_K": 0.73, "curie_weiss_temperature_K": 0.72, "model_keeps_the_order": true, "magnon_bandwidth_meV": 0.12, "mean_spins_with_what_they_induce_μB": {"Eu1": 7.0, "Eu2": 7.0}, "chief_couplings": [{"pair": "Eu1–Eu2", "distance_Å": 4.28, "neighbours": 6, "J_meV": 0.02}, {"pair": "Eu2–Eu2", "distance_Å": 4.45, "neighbours": 3, "J_meV": -0.01}, {"pair": "Eu2–Eu2", "distance_Å": 6.0, "neighbours": 2, "J_meV": 0.08}, {"pair": "Eu1–Eu1", "distance_Å": 6.0, "neighbours": 2, "J_meV": 0.02}]}, "ground_state": {"method": "r²SCAN", "program": "dft", "energy_above_hull_meV_per_atom": 0, "magnetic_order": "ferromagnetic", "kind_of_order_is_decided_in_this_method": false}, "notes_on_the_results": {"notes": ["Europium's couplings are weak, so they can be sensitive to the PAW data, to the U, and to the orbitals on which that acts, which here are orthogonalised pseudo-atomic ones.", "In this calculation it is an insulator.", "All of one atom's couplings add up to: Eu1 +0.18, Eu2 +0.19 meV. The model fades them out between 7 and 14 Å, and each sum is of the faded ones, though the chief couplings are given whole. Couplings that aren't listed change these sums markedly.", "In the model this order is stable against every small turn, so no spiral, canting or other order lies lower.", "The order's stiffness depends on distant couplings, which fade out of the model between 7 and 14 Å, so the Monte Carlo's figure is rough.", "The magnons are from linear spin-wave theory without anisotropy, and the stiffness D of ħω = Dq² is 0.16 meV Å², the geometric mean of three principal values that run from 0.10 to 0.48. That is an exchange stiffness A of 0.00 pJ/m. But the long waves depend too much on distant couplings for that to be given as a value.", "The response is on a k-mesh of 80 points, with a smearing of 0.05 eV.", "The remaining notes are on the crystal's structure and ground state.", "The magnetic order is undecided, since the lowest states are too close to rank with confidence.", "The gap depends on the order: in r²SCAN and on the same k-points, another state, with opposed spins and no net moment, has a gap that is 0.12 eV wider."]}, "run_times": {"this_property": ["r²SCAN+U single point (23 atoms, 80 k-points, spin-polarised, light settings): 25 s on 16 vCPUs (Intel Xeon).", "r²SCAN+U single point with exchange couplings (23 atoms, 80 k-points, spin-polarised): 7.8 min on 8 vCPUs (Intel Xeon).", "UppASD, classical Heisenberg Monte Carlo temperature scan with the model's ground state and spin waves (3 spins and 168 couplings per cell, supercells of some thousands of spins): 2.4 min on 2 vCPUs (AMD EPYC).", "Together these used 74 vCPU-minutes."]}}